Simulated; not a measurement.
{"film": "amorphous In–Ga–Zn oxide (In:Ga:Zn = 1:2:1)", "defect": "two H in an oxygen vacancy", "method": "Plane-wave PAW DFT in VASP 6.6.1, with the potentials In_d, Ga_d_GW, Zn, O and H, at 450 eV, in a periodic amorphous cell of about 72 metal atoms, made self-consistent at the one k-point (¼, ¼, ¼). Each run begins with a rough one in PBEsol, which in a charged cell gives a BRMIX warning, as it starts from neutral atoms. Every run is a single point at a structure that r²SCAN relaxed in our DFT code, in a cell that a learned potential had quenched. A defect's structure is a minimum from a search about one site. It needn't be the lowest there, nor its charge the stable one. The cell has one defect for about 100 O, and a uniform background cancels any charge. Its O are matched to the perfect film's by the least movement, which also names any vacant site, and a distance from the defect is from the nearest of that site and its H. r²SCAN and LAK are meta-GGAs, and HSE06 is a screened hybrid. A hyperfine coupling, as ESR or ENDOR sees it, is between the cell's one unpaired electron and a nucleus, with the atoms at rest, scalar relativity and no spin–orbit coupling. It has an isotropic (Fermi contact) part and a dipolar one, and its principal values include both. The core's polarisation is included for O, and left out for the metals. The nuclear g-factors are 5.586 for ¹H, −0.758 for ¹⁷O, 1.231 for ¹¹⁵In, 1.344 for ⁶⁹Ga and 0.350 for ⁶⁷Zn, from PySCF's table. An atom's spin is that within its own sphere, so the atoms' spins add up to less than one, and H's small sphere holds only about 37% of a neutral H atom's. The spread is the share of the atoms over which the spin lies, by the participation ratio of their spins' sizes. The pattern's standard deviation is that in field of all the ESR lines together, resolved splittings included, from the couplings of all the cell's In, Ga and H, taken as those isotopes, over all directions, at a g of 2 and in a much greater field. It isn't one line's width, and where one nucleus gives most of it, ESR may see separate lines. In, Ga and Zn count as bonded to O within 2.65, 2.35 and 2.5 Å, and to H within 2.45, 2.2 and 2.25, and H to O within 1.3.", "film's_making": "The film is modelled by 8 cubic, periodic and stoichiometric cells of 171 atoms, with no surface and no hydrogen of their own. A learned potential cooled each from a melt, at 10 K/ps from 1,900 to 700 K, at no pressure. r²SCAN relaxed the cells to zero pressure, though a cube keeps a shear stress of about 1 GPa, and aged them: it put a vacancy (neutral, and +2) or a proton at each O, or a hydride beside each metal atom, relaxed, undid that and relaxed again, and kept any form that was over 0.04 eV lower with no O–O or metal–metal bond. A wider search can still find lower ones. A sputtered or ALD film isn't made so, and its structure may differ.", "known_errors": "Such a form is almost never the stable one, and many sites have none. Of about 2,100, 99% lay over the mean of the two neighbouring charges in HSE06, and a neutral H atom by 1.7 to 3.2 eV. In eight small radicals in r²SCAN, each element's largest principal values were on average within 3% of those of PySCF with all electrons. In another, whose spin lies in a p orbital of O, r²SCAN's isotropic part there was 50% too large, and HSE06's 4%. At a Zn with spin in its d shell, the core's term that is left out can exceed the isotropic coupling. In six defects' cells in r²SCAN, four k-points moved the largest isotropic coupling by at most 3%, though in three the gap closed, so a larger cell, which wasn't tried, might not hold the electron so. LAK's and HSE06's values are at r²SCAN's structure, and would differ at their own. No second code has repeated a film.", "lab_check": "Against the largest principal values at ten nuclei, of interstitial Zn in ZnSe, H in CaF₂, muonium in MgO and the radicals ZnH, GaO and InO, HSE06's median miss was 5%, with eight within 30%, which passes our bars of 15% and three quarters. r²SCAN's was 5%, and LAK's 6%. But the only Ga and In among them, in GaO and InO, were 46 and 68% too small in HSE06, 30 and 44% in r²SCAN, and 10 and 12% in LAK. We found no measured coupling of a vacancy, or in a film.", "series": "Hyperfine couplings: pairs of H in oxygen vacancies in amorphous In–Ga–Zn oxide (In:Ga:Zn = 1:2:1)", "cell": {"name": "cell 6, site 161", "atoms_with_no_defect": "In18 Ga36 Zn18 O99", "side_Å": 13.02, "film's_density_g/cm³": 5.66}, "charge": "+1", "hydrogen_is": "H₂", "metals_about_the_vacant_site_in_the_perfect_film": "InGaZn", "atoms_within_4_Å_of_the_defect_or_described_below,_by_their_numbers_in_this_cell,_xyz_in_Å": "the vacant site: 0.45 2.66 -0.27; H 170: 0.00 0.00 0.00; H 171: -0.40 0.44 -0.45; Ga 32: -1.27 3.44 -0.82; Zn 59: 0.05 1.95 1.58; O 161: -0.32 0.23 -2.86; O 142: 1.30 0.55 1.99; O 144: -0.59 -1.63 2.00; Ga 49: -1.35 -1.21 -2.42; O 87: -1.11 -2.35 -1.01; Ga 23: -2.05 -0.54 1.82; O 79: 0.33 3.58 2.46; O 96: -0.27 4.74 -2.12; In 15: 3.31 2.46 -0.71; Zn 57: 0.04 -2.88 0.57; O 85: -1.65 1.25 2.14; O 72: 2.44 0.78 -1.56; O 80: 2.62 4.04 -1.87; Ga 18: -0.15 5.09 1.57; O 78: -1.49 5.08 0.19; O 92: 3.14 2.57 1.39; Ga 36: 0.77 -0.91 2.97; O 149: 1.87 -2.64 0.05; Ga 20: 1.44 0.69 -3.11; Ga 37: 1.18 4.07 -3.10; O 102: -1.95 2.71 -2.49; O 99: -2.97 -0.35 -2.32; O 131: -3.43 -0.40 0.62; Zn 62: -3.29 1.54 -1.80; O 74: -3.05 2.92 -0.07; O 143: 0.99 6.12 0.54; O 94: 1.01 2.37 -3.81; Ga 40: 3.11 0.85 2.09; O 124: 3.81 -0.36 0.81; In 2: -3.81 4.92 -0.04; Zn 61: 0.00 3.78 4.36", "electrons": "one more than O²⁻, OH⁻, H⁻ and H₂ need", "energy_over_the_mean_of_the_two_neighbouring_charges'_forms_in_HSE06_in_dft,_which_is_positive_if_this_form_is_never_the_stable_one_eV": 1.45, "spin's_spread": {"r²SCAN": 0.032, "LAK": 0.034, "HSE06": 0.028}, "atom_with_the_most_spin_in_its_sphere": {"r²SCAN": "Ga 32", "LAK": "Ga 32", "HSE06": "Ga 32"}, "nuclei,_which_are_any_H_and_the_atoms_with_the_most_spin_or_contact_density": [{"nucleus": "¹H of atom 170", "neighbours_(and_how_many_O_each_metal_has)": "no metal; nearest O at 2.44 and 2.65 Å; H at 0.748 Å", "spin_in_s,_p_and_d": {"r²SCAN": "0.011 0.000 0.000", "LAK": "0.011 0.000 0.000", "HSE06": "0.010 0.000 0.000"}, "isotropic_coupling_MHz": {"r²SCAN": 42.7, "LAK": 45.3, "HSE06": 39.0}, "principal_values_MHz": {"r²SCAN": [40.1, 41.8, 46.3], "LAK": [42.7, 44.5, 48.7], "HSE06": [36.3, 37.9, 42.8]}}, {"nucleus": "¹H of atom 171", "neighbours_(and_how_many_O_each_metal_has)": "no metal; nearest O at 2.42 and 2.93 Å; H at 0.748 Å", "spin_in_s,_p_and_d": {"r²SCAN": "0.001 0.001 0.000", "LAK": "0.001 0.002 0.000", "HSE06": "0.001 0.001 0.000"}, "isotropic_coupling_MHz": {"r²SCAN": 4.6, "LAK": 4.8, "HSE06": 3.3}, "principal_values_MHz": {"r²SCAN": [-1.3, 1.7, 13.4], "LAK": [-1.2, 1.8, 13.7], "HSE06": [0.1, -2.7, 12.5]}}, {"nucleus": "⁶⁹Ga of atom 32", "neighbours": "O at 1.94, 1.94, 2.00 and 2.09 Å; nearest metal Zn at 2.90 Å", "from_the_defect_Å": 1.97, "in_the_perfect_film": "O at 1.85, 1.92, 1.94, 2.05 and 2.14 Å; nearest metal Zn at 2.89 Å", "moved_from_there_Å": 0.22, "spin_in_s,_p_and_d": {"r²SCAN": "0.106 0.108 0.007", "LAK": "0.107 0.104 0.006", "HSE06": "0.111 0.110 0.009"}, "isotropic_coupling_MHz": {"r²SCAN": 2036, "LAK": 2074, "HSE06": 2105}, "principal_values_MHz": {"r²SCAN": [1967, 1968, 2175], "LAK": [2001, 2002, 2219], "HSE06": [2033, 2034, 2247]}}, {"nucleus": "⁶⁷Zn of atom 59", "neighbours": "O at 1.87, 1.93 and 1.93 Å; nearest metal Ga at 3.13 Å", "from_the_defect_Å": 2.02, "in_the_perfect_film": "O at 1.93, 1.94, 1.95 and 1.97 Å; nearest metal Ga at 3.10 Å", "moved_from_there_Å": 0.13, "spin_in_s,_p_and_d": {"r²SCAN": "0.018 0.027 0.012", "LAK": "0.016 0.026 0.014", "HSE06": "0.019 0.027 0.010"}, "isotropic_coupling_MHz": {"r²SCAN": 81.5, "LAK": 69.6, "HSE06": 80.1}, "principal_values_MHz": {"r²SCAN": [74.3, 76.9, 93.2], "LAK": [61.9, 64.5, 82.4], "HSE06": [73.2, 75.3, 91.6]}}, {"nucleus": "¹⁷O of atom 78", "neighbours_(and_how_many_O_each_metal_has)": "Ga at 1.92 Å (4 O), Ga at 1.94 Å (4 O), In at 2.34 Å (5 O), In at 2.38 Å (6 O)", "from_the_defect_Å": 3.14, "in_the_perfect_film": "Ga at 1.94 Å (4 O), Ga at 1.94 Å (5 O), In at 2.34 Å (5 O), In at 2.35 Å (6 O)", "moved_from_there_Å": 0.09, "spin_in_s,_p_and_d": {"r²SCAN": "0.003 0.045 0.000", "LAK": "0.004 0.047 0.000", "HSE06": "0.004 0.045 0.000"}, "isotropic_coupling_MHz": {"r²SCAN": -30.2, "LAK": -31.6, "HSE06": -31.2}, "principal_values_MHz": {"r²SCAN": [-20.7, -20.9, -48.9], "LAK": [-22.4, -22.6, -49.7], "HSE06": [-21.6, -21.8, -50.2]}}, {"nucleus": "¹⁷O of atom 102", "neighbours_(and_how_many_O_each_metal_has)": "Zn at 1.91 Å (4 O), Ga at 1.94 Å (4 O), Zn at 2.14 Å (5 O), In at 2.15 Å (6 O)", "from_the_defect_Å": 3.27, "in_the_perfect_film": "Ga at 1.92 Å (5 O), Zn at 1.93 Å (4 O), Zn at 2.14 Å (5 O), In at 2.15 Å (6 O)", "moved_from_there_Å": 0.05, "spin_in_s,_p_and_d": {"r²SCAN": "0.003 0.039 0.000", "LAK": "0.003 0.042 0.000", "HSE06": "0.003 0.037 0.000"}, "isotropic_coupling_MHz": {"r²SCAN": -28.0, "LAK": -29.1, "HSE06": -27.0}, "principal_values_MHz": {"r²SCAN": [-20.0, -20.1, -44.0], "LAK": [-21.0, -21.1, -45.1], "HSE06": [-19.2, -19.3, -42.5]}}, {"nucleus": "⁶⁷Zn of atom 61", "neighbours": "O at 1.94, 1.97, 2.01 and 2.05 Å; nearest metal In at 2.96 Å", "from_the_defect_Å": 4.78, "in_the_perfect_film": "O at 1.90, 1.97, 2.01 and 2.04 Å; nearest metal In at 2.96 Å", "moved_from_there_Å": 0.03, "spin_in_s,_p_and_d": {"r²SCAN": "0.003 0.002 0.001", "LAK": "0.003 0.003 0.001", "HSE06": "0.003 0.002 0.001"}, "isotropic_coupling_MHz": {"r²SCAN": 12.7, "LAK": 12.0, "HSE06": 10.8}, "principal_values_MHz": {"r²SCAN": [11.9, 12.3, 13.8], "LAK": [11.2, 11.5, 13.2], "HSE06": [10.2, 10.5, 11.8]}}, {"nucleus": "¹¹⁵In of atom 2", "neighbours": "O at 2.09, 2.11, 2.15, 2.17 and 2.34 Å; nearest metal Ga at 3.04 Å", "from_the_defect_Å": 4.83, "in_the_perfect_film": "O at 2.11, 2.14, 2.14, 2.14 and 2.34 Å; nearest metal Ga at 3.12 Å", "moved_from_there_Å": 0.11, "spin_in_s,_p_and_d": {"r²SCAN": "0.004 0.000 0.000", "LAK": "0.003 0.000 0.000", "HSE06": "0.004 0.000 0.000"}, "isotropic_coupling_MHz": {"r²SCAN": 115, "LAK": 93, "HSE06": 107}, "principal_values_MHz": {"r²SCAN": [114, 115, 117], "LAK": [92, 92, 94], "HSE06": [105, 106, 109]}}], "ESR_pattern's_standard_deviation_mT": {"whole": {"r²SCAN": 82.4, "LAK": 83.6, "HSE06": 85.0}, "without_the_nucleus_that_adds_most": {"r²SCAN": 12.8, "LAK": 10.2, "HSE06": 11.7}}, "run_times": ["r²SCAN single point with spin, and hyperfine couplings, in VASP (172 atoms): 2,598 s on 16 vCPUs (Intel Xeon).", "LAK single point with spin, and hyperfine couplings, in VASP (172 atoms): 1,527 s on 16 vCPUs (Intel Xeon).", "HSE06 single point with spin, and hyperfine couplings, in VASP (172 atoms): 4,821 s on 32 vCPUs (Intel Xeon)."]}